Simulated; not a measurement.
{"formula": "In2Se5", "space_group": "I4/m", "property": "orbital make-up of the electronic states", "method": {"name": "r²SCAN+rVV10, with Löwdin's projections of the states", "program": "our DFT code", "known_error": "In our tests on 61 crystals, our DFT code and VASP agreed within 0.05 eV on a centre and 1 point on a share nine times in ten, but another choice of orbitals often changes a share by 10 to 60% of itself, and typically moves a centre by 0.1 eV, or by 0.3 for an early metal's d and 0.7 for a metal's p."}, "notes": ["Our DFT code projects the states on free atoms' orbitals, made orthogonal by Löwdin's method, and our own script averages over energy, so counts and shares are approximate.", "A shell's centre is the mean energy of the middle 80% of its filled states, over all its element's atoms, and its marks are the means around their 10% and 90% points. Its count includes its share of the bonds, so a formally empty shell has one too.", "Energies are from the valence-band top, and states are counted down to −17 eV. A shell may have gaps between its marks, so its centre is a mean and needn't be a level. Weight in a distant band can pull a mark far out, and the centre too.", "The shares of the highest filled and the lowest empty state are means over any states that are degenerate with them. Those within 0.3 eV can differ, since a flatter band nearby can outweigh that state.", "The rest of the states lies in shells that aren't named, such as most elements' outer s, or in no orbital, as between the atoms.", "These states are calculated without spin–orbit coupling, which would split In 5p and Se 4p.", "The remaining notes are on the crystal's structure and ground state.", "The gap in r²SCAN+rVV10 is typically 20 to 30% too narrow, by our tests."], "caution": "The crystal's structure or ground state is in some doubt; see the notes after the results.", "values": {"filled_shells": {"In 5s": {"electrons_per_atom": 1.0, "centre_eV": -5.66, "lower_mark_eV": -12.0, "upper_mark_eV": -2.9}, "In 5p": {"electrons_per_atom": 1.6, "centre_eV": null, "lower_mark_eV": null, "upper_mark_eV": -1.3}, "Se 4p": {"electrons_per_atom": 4.3, "centre_eV": -2.34, "lower_mark_eV": -5.2, "upper_mark_eV": -0.5}}, "shares_within_0.3_eV_of_the_valence_band_top_percent": {"Se 4p": 90, "In 5p": 3, "In 5s": 1, "the rest": 6}, "shares_within_0.3_eV_of_the_conduction_band_bottom_percent": {"Se 4p": 54, "In 5s": 20, "In 5p": 12, "the rest": 14}, "shares_of_the_highest_filled_state_percent": {"Se 4p": 89, "In 5p": 2, "the rest": 9}, "shares_of_the_lowest_empty_state_percent": {"Se 4p": 50, "In 5s": 21, "In 5p": 14, "the rest": 15}}, "structure": {"cell": {"a": 7.345, "c": 7.001}, "sites": [["In", "4d", 0, 0.5, 0.25], ["Se", "2a", 0, 0, 0], ["Se", "8h", 0.1874, 0.3115, 0]], "relaxed_in": "r²SCAN+rVV10", "starting_structure": "a calculated one from the Open Quantum Materials Database"}, "ground_state": {"method": "r²SCAN+rVV10", "program": "our DFT code", "energy_above_hull_meV_per_atom": 43, "magnetic_order": "none"}, "notes_on_the_results": {"notes": ["Part of In 5p lies far down, among the s bands, which pull its lower mark down to −13.4 eV, and can pull its centre too, which comes out at −5.56 eV, so neither is given as a value.", "The remaining notes are on the crystal's structure and ground state.", "Another structure of this formula, one built by analogy with a form of In₂Te₅, in space group Cc, lies 24 meV per atom below the crystal."]}, "run_times": {"this_property": ["Our DFT code, r²SCAN+rVV10 single point with density of states (7 atoms, 5×5×5 k-mesh, 11×11×11 k-mesh for the density of states): 13 s on 16 vCPUs (AMD EPYC)."]}}